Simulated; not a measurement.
{"film": "hydrogenated amorphous silicon carbonitride (SiCN:H) with 21% H", "guest": "Li", "charge": "+1", "method": "Plane-wave PAW DFT in our DFT code, at Γ, in fixed periodic cells with one added atom of the guest. Many starts were proposed by a learned potential, and r²SCAN found every structure here, with a cutoff of 330 eV, coarse grids and a held total spin. Energies are single points at those structures, with a free spin and the program's search for lower electronic states, in r²SCAN, r²SCAN+rVV10 and PBEsol at 570 eV, and in HSE06 and DD-PBE0 at 510 eV. (The cutoffs are smooth, and the program's warnings quote their upper ends, 10% higher.) Another method may prefer another site, spin or path than r²SCAN's. DD-PBE0 is PBE0 with 1/ε∞ of exact exchange, here 0.23. A full shell with a wide gap was tested for a magnetic state only in r²SCAN. There is no spin–orbit coupling, and no thermal or zero-point term. A cell's highest filled and lowest empty Kohn–Sham levels are given where they lie at the guest, shifted for its images, which can put them outside the gap.", "cells": "The film is modelled by 5 periodic cells, with no surface, which were chosen from 12 for a low energy and a wide gap. Each was built from chosen groups, with no dangling bond, by Wooten, Winer and Weaire's bond switching on our own rough springs, at a chosen 2.35 g/cm³, so its chemistry is assumed, and a deposited film has more defects. The learned potential PET-MAD-S 1.6 then relaxed each, with or without a brief anneal, and kept whichever of 60 or more local disturbances lowered it, and r²SCAN+rVV10 relaxed it to zero stress. This record uses 2 of them. Once relaxed, the first has one twofold N.", "check_against_measurements": "This film and charge haven't been checked. In the method's main check, which it missed, singly charged ions' barriers in SiO₂ and As₂Se₃ were about a quarter too low. Six looser comparisons were from 56% too low to 31% too high, and four disputed or doubtful measurements were missed by factors of 2 to 9.", "known_errors": "Cells' barriers scatter by a median 21% of their mean. A missed chain leaves a barrier too high, and a missed site too low. Searched twice as hard from another seed, 11 barriers under 2.8 eV moved by a mean of 7% (37% at worst). Higher ones are usually too high: 11 moved by a mean of 12% (39% at worst), mostly downwards. The RPA, at r²SCAN's structures, differed from 113 full shells' barriers by a mean of 4%, and VASP's r²SCAN from 14 barriers by 1%. In cells four times as large, 9 barriers at charge +1 moved by a mean of 1.4%, and 3 other saddles weren't found again. Real films have rarer and deeper traps, and other defects, than a few small cells do.", "film_alone": {"atoms_in_a_cell": {"Si": 46, "N": 32, "C": 26, "H": 28}, "density_g_per_cm3": 2.51, "r²SCAN_permittivity_at_Γ_as_a_median_of_three_cells": {"static": 7.48, "optical": 4.29}, "gap_at_Γ_eV": {"r²SCAN": 3.16, "r²SCAN+rVV10": 3.14, "PBEsol": 2.68, "HSE06": 3.91, "DD-PBE0": 4.5}, "flaws_summed_over_these_cells": {"N with 2 bonds": 1, "C with 5 bonds": 1, "Si with 5 bonds": 1, "N with 4 bonds": 1}}, "definitions": "A cell's barrier is the highest top on the lowest chain of hops found that takes the guest from its lowest site to a site at least 10 Å away, and counts from the lowest site. The search, in r²SCAN, pulled the guest from the low sites in many directions, ran elastic bands between some of them, converged the saddles that mattered, and relaxed to both sides of each. The other methods were run only at the first site and r²SCAN's one or two highest tops, so they can miss their own highest. It's that atom's own barrier, with no field and no other defect. The charge is the whole cell's, and the barrier has no correction for its images. The film's strain energy is that of its atoms as they stand, with the guest taken away, over the untouched film. Its lasting change compares the last site with the first, each emptied and relaxed. Two of the film's atoms count as bonded up to 0.33 Å over their covalent radii's sum, unless both are Si, Ge, B or P and they share two or more N, O or C neighbours. A bond is listed as broken or made only if their distance also changes by over 0.5 Å, and a metal's contacts with metals, Si or Ge aren't listed.", "this_charge's_mean_energy_over_the_stablest_at_mid-gap_eV": {"r²SCAN": 0.0, "HSE06": 0.0}, "mean_barrier_eV": {"r²SCAN": 1.43, "r²SCAN+rVV10": 1.45, "PBEsol": 1.28, "HSE06": 1.31, "DD-PBE0": 1.33}, "methods_spread_percent_of_r²SCAN's": 12, "methods_agree_on_the_cells'_order": true, "rates": {"about": "log₁₀ of the rate a second of such a move, from each method's mean barrier, with an assumed prefactor of 10¹³ a second, no field, and the film and the charge unchanged. An error of 0.2 eV is 1.5 powers of ten at 400 °C.", "100 °C": {"r²SCAN": -6.3, "r²SCAN+rVV10": -6.6, "PBEsol": -4.3, "HSE06": -4.7, "DD-PBE0": -5.0, "r²SCAN's_slowest_and_fastest_cells": [-8.3, -4.3]}, "400 °C": {"r²SCAN": 2.3, "r²SCAN+rVV10": 2.1, "PBEsol": 3.4, "HSE06": 3.2, "DD-PBE0": 3.0, "r²SCAN's_slowest_and_fastest_cells": [1.2, 3.4]}}, "by_cell": {"cell 1": {"search": "764 pulls and 24 bands met 154 sites and 74 converged saddles, in 30,618 force calls, of which the last 7,233 gained little or nothing. It had gone on from a lower site that was found after it first ended.", "barrier_eV": {"r²SCAN": 1.28, "r²SCAN+rVV10": 1.33, "PBEsol": 1.08, "HSE06": 1.02, "DD-PBE0": 1.05, "RPA on r²SCAN's orbitals, at Γ only, with a screening cutoff of 400 eV": 1.22}, "r²SCAN": {"lowest_site": {"film's_bonds_changed": {"broken": {"Si–N": 4, "Si–C": 3}, "made": {"Si–N": 4, "Si–C": 2}}, "neighbours_Å": "N 1.88, N 1.92", "guest's_Bader_charge_e": 0.9, "cell's_moment_μB": 0, "film's_strain_energy_eV": -0.57, "atoms_within_3.6_Å_of_the_guest_xyz": "N 0.05 0.18 1.87; N -0.52 1.82 -0.34; H 1.83 -0.83 -1.77; H -1.24 -0.67 -2.35; H -0.24 -2.38 1.34; Si -0.11 -1.39 2.45; H -1.03 -2.19 -1.53; Si 0.91 2.69 0.82; H 1.25 0.54 -2.72; Si -2.21 2.11 0.38; H -2.13 -2.21 0.82; C 1.60 -0.48 -2.79; C -1.14 -1.76 -2.53; H 1.37 -3.00 -0.10; H 2.78 -1.40 1.08; Si 0.08 1.22 3.21; Si -1.33 2.59 -1.86; N -2.88 -1.59 1.10; H 3.01 1.78 0.17; N 2.62 2.17 1.02"}, "highest_top": {"distance_from_the_lowest_site_Å": 10.0, "film's_bonds_changed_since_then": {"broken": {"Si–N": 1}, "made": {"Si–C": 1, "Si–N": 3}}, "neighbours_Å": "N 1.96, H 1.99, H 2.02, H 2.03, N 2.49", "guest's_Bader_charge_e": 0.9, "cell's_moment_μB": 0, "highest_filled_level": {"over_the_film's_valence_edge_eV": -0.36, "share_on_the_guest": 0.02}, "film's_strain_energy_eV": -0.39, "atoms_within_3.6_Å_of_the_guest_xyz": "N -1.34 0.82 1.18; H 0.56 -0.86 -1.70; H 1.52 0.39 1.27; H 0.59 0.92 -1.72; H -2.12 0.22 0.92; C 0.52 0.01 -2.34; H 0.42 -2.25 -0.78; Si -1.54 1.93 -0.30; N -1.86 0.80 -1.46; N -0.11 3.11 -0.27; H 0.20 -2.73 1.63; Si -1.25 0.30 -2.93; Si 1.61 1.17 2.55; H 2.98 -1.17 0.48; H -1.41 -2.47 -1.68; C 1.07 -2.95 -1.30; Si -1.45 0.96 2.95"}, "hops": [{"top_eV": 0.96, "neighbours_at_the_top_Å": "H 1.99, N 2.02, H 2.06, N 2.09", "next_site_eV": 0.52, "neighbours_there_Å": "N 1.94, H 1.94, H 2.09, H 2.14, Si 2.86", "guest_moves_Å": 5.0, "film's_largest_move_Å": 1.4, "lesser_sites_passed": 5}, {"top_eV": 0.82, "neighbours_at_the_top_Å": "H 1.75, H 2.02, H 2.08, N 2.15, Si 2.51, N 2.53", "next_site_eV": 0.22, "neighbours_there_Å": "N 2.05, N 2.18, N 2.26", "guest_moves_Å": 3.0, "film's_largest_move_Å": 1.6, "lesser_sites_passed": 2}, {"top_eV": 0.81, "neighbours_at_the_top_Å": "H 1.75, H 2.04, H 2.07, N 2.20, Si 2.50, N 2.53", "next_site_eV": 0.25, "neighbours_there_Å": "N 2.04, N 2.14, N 2.28", "guest_moves_Å": 0.1, "film's_largest_move_Å": 0.6, "lesser_sites_passed": 1}, {"top_eV": 1.28, "neighbours_at_the_top_Å": "N 1.96, H 1.99, H 2.02, H 2.03, N 2.49", "next_site_eV": 0.36, "neighbours_there_Å": "N 1.88, N 1.99, H 2.07", "guest_moves_Å": 4.9, "film's_largest_move_Å": 1.6, "lesser_sites_passed": 1}], "film's_bonds_changed_at_the_end": {"broken": {"Si–N": 1}, "made": {"Si–C": 1, "Si–N": 3}}, "lasting_change_in_the_film_eV": -0.08}}, "cell 2": {"search": "200 pulls and 12 bands met 46 sites and 21 converged saddles, in 7,974 force calls, of which the last 4,001 gained little or nothing.", "barrier_eV": {"r²SCAN": 1.57, "r²SCAN+rVV10": 1.57, "PBEsol": 1.48, "HSE06": 1.61, "DD-PBE0": 1.61}, "r²SCAN": {"lowest_site": {"film's_bonds_changed": "none", "neighbours_Å": "N 1.98, N 1.99, N 2.02", "guest's_Bader_charge_e": 0.89, "cell's_moment_μB": 0, "film's_strain_energy_eV": 0.74, "atoms_within_3.6_Å_of_the_guest_xyz": "N 1.76 0.86 -0.31; N -1.60 0.76 0.91; N -0.52 -0.62 -1.84; H -1.29 0.89 1.88; H 2.31 0.73 0.54; H 2.13 -1.27 0.65; Si -0.65 -2.39 -1.30; N 2.38 -1.57 -0.29; Si 2.46 -0.30 -1.47; Si -1.66 2.36 0.12; N -0.04 2.99 -0.29; Si -1.52 0.73 -2.51; Si 1.61 2.53 -0.69; N -0.85 -3.11 0.33; Si -3.13 -0.22 0.91; H 0.93 -1.58 2.83; C -2.40 2.06 -1.56; Si 0.29 -0.49 -3.50"}, "highest_top": {"distance_from_the_lowest_site_Å": 7.1, "film's_bonds_changed_since_then": "none", "neighbours_Å": "H 1.72, C 2.21, N 2.26, Si 2.35, Si 2.69", "guest's_Bader_charge_e": 0.89, "cell's_moment_μB": 0, "film's_strain_energy_eV": 0.55, "atoms_within_3.6_Å_of_the_guest_xyz": "H -0.65 0.62 1.47; C -0.09 -0.85 -2.03; H 0.92 1.69 1.09; C -1.31 1.44 1.15; N 1.88 -1.22 0.32; Si 0.89 -1.97 -0.91; H -0.70 2.30 0.87; Si -2.50 0.96 -0.26; Si 2.71 0.36 0.09; C -0.41 -2.76 0.02; C 1.99 1.63 1.32; H -0.85 -1.60 -2.30; Si -0.88 0.61 -2.74; C -2.91 -0.77 0.03; H 0.60 -0.90 -2.89; N 0.10 1.98 -2.43; Si -2.10 -2.34 0.59; N -2.37 0.99 -2.03; H 0.06 -3.26 0.86; C 2.80 0.85 -1.84"}, "hops": [{"top_eV": 0.77, "neighbours_at_the_top_Å": "H 1.96, N 2.17", "next_site_eV": 0.55, "neighbours_there_Å": "H 1.98, N 2.04, N 2.15, N 2.34", "guest_moves_Å": 4.2, "film's_largest_move_Å": 1.6, "lesser_sites_passed": 1}, {"top_eV": 0.97, "neighbours_at_the_top_Å": "H 2.08, N 2.19, N 2.57", "next_site_eV": 0.21, "neighbours_there_Å": "N 2.01, H 2.02, N 2.11", "guest_moves_Å": 3.2, "film's_largest_move_Å": 1.5}, {"top_eV": 1.15, "neighbours_at_the_top_Å": "H 1.78, H 2.04, C 2.13, Si 2.46, N 2.48", "next_site_eV": 0.53, "neighbours_there_Å": "H 1.83, N 2.04, N 2.09", "guest_moves_Å": 4.7, "film's_largest_move_Å": 1.4, "lesser_sites_passed": 4}, {"top_eV": 1.07, "neighbours_at_the_top_Å": "H 1.69, H 1.90, H 1.93, N 2.14, Si 2.46", "next_site_eV": 0.72, "neighbours_there_Å": "H 1.81, H 2.05, N 2.06, N 2.14", "guest_moves_Å": 3.3, "film's_largest_move_Å": 0.8, "lesser_sites_passed": 1}, {"top_eV": 1.57, "neighbours_at_the_top_Å": "H 1.72, C 2.21, N 2.26, Si 2.35, Si 2.69", "next_site_eV": 0.7, "neighbours_there_Å": "N 1.95, N 1.98, H 2.11, Si 2.90", "guest_moves_Å": 6.8, "film's_largest_move_Å": 0.7, "lesser_sites_passed": 1}, {"top_eV": 1.16, "neighbours_at_the_top_Å": "H 2.05, H 2.13, N 2.50, Si 2.77", "next_site_eV": 0.88, "neighbours_there_Å": "N 1.98, H 2.03, N 2.04", "guest_moves_Å": 1.4, "film's_largest_move_Å": 2.0, "lesser_sites_passed": 1}], "film's_bonds_changed_at_the_end": "none", "lasting_change_in_the_film_eV": 0.0}}}, "doubts": ["Some of these results are doubtful; see the notes after them."], "notes_on_the_results": {"doubts": ["At the lowest site in cell 1, the guest binds to or undoes a flaw of the cell's own (C with 5 bonds, N with 2 bonds), which may hold some of the charge, and may be rarer in a real film."]}, "run_times": ["further relaxations at one charge, in r²SCAN at the searches' cutoff, in our DFT code, 2 runs (133 atoms): 913 to 988 s each on 8 vCPUs (AMD EPYC).", "a stretch of the search for hops, in r²SCAN at the searches' cutoff, in our DFT code, 4 runs (133 atoms): 3,002 to 7,677 s each on 16 vCPUs (AMD EPYC, AMD EPYC 9755, Intel Xeon).", "bands that could complete a lower chain, in r²SCAN at the searches' cutoff, in our DFT code, 2 runs (133 atoms): 23 to 32 s each on one H100.", "relaxations of the film with the guest taken out, in r²SCAN at the searches' cutoff, in our DFT code, 3 runs (132 atoms): 194 to 555 s each on 4 vCPUs (Intel Xeon).", "single points in r²SCAN, with the search for lower states, in our DFT code, 8 runs (132 to 133 atoms): 76 to 618 s each on 8 vCPUs (AMD EPYC, Intel Xeon).", "a stretch of the search for hops, in r²SCAN at the searches' cutoff, in our DFT code, 2 runs (133 atoms): 931 to 1,290 s each on one H100.", "single points in r²SCAN, then r²SCAN+rVV10, then PBEsol, with the search for lower states, in our DFT code, 4 runs (133 atoms): 47 to 177 s each on 8 vCPUs (AMD EPYC, Intel Xeon).", "single points in HSE06, then DD-PBE0, with the search for lower states, in our DFT code, 4 runs (133 atoms): 15 to 21 s each on one H100.", "single point with r²SCAN, then the RPA, in our DFT code, 2 runs (133 atoms): 38 to 45 s each on one H100."]}